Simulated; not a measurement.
{"formula": "ZnCrO4", "space_group": "C2/m", "property": "Bader charges", "method": {"name": "r²SCAN, with Bader's analysis of the density", "program": "our DFT code", "known_error": "In our tests on over 100 crystals, our DFT code's and VASP's mean charges of an element differed by 0.01 e in the median, and by about 0.3 e at most, in perchlorates, where our DFT code's match a calculation with all the electrons."}, "notes": ["Sites are numbered by element in the order of the structure's list, and are given only where an element's atoms differ by 0.05 e or more.", "A Bader charge is not an oxidation state: in a salt it's usually smaller, and in an alloy it also counts how the atoms share the space.", "Our own script averages the atoms' charges, and gives any maximum of the density on a bond between two like atoms of a non-metal or metalloid to those atoms.", "The remaining notes are on the crystal's structure and ground state.", "The gap in r²SCAN is typically 20 to 30% too narrow, by our tests."], "values": {"mean_charges_e": {"Zn": 1.48, "Cr": 2.22, "O": -0.92}, "charges_of_unlike_sites_e": {"O1": -1.09, "O2": -0.89, "O3": -1.0, "O4": -0.85, "O5": -0.86}, "mean_basin_volumes_Å3": {"Zn": 8.7, "Cr": 7.2, "O": 14.4}}, "structure": {"cell": {"a": 9.915, "b": 9.106, "c": 6.72, "beta": 104.2}, "sites": [["Zn", "4g", 0, 0.1817, 0], ["Zn", "4i", 0.2049, 0, 0.3635], ["Cr", "4h", 0, 0.2553, 0.5], ["Cr", "4i", 0.2757, 0, 0.9103], ["O", "4i", 0.1431, 0, 0.0374], ["O", "4i", 0.2128, 0, 0.6644], ["O", "8j", 0.044, 0.1553, 0.3153], ["O", "8j", 0.1336, 0.3533, 0.6056], ["O", "8j", 0.1358, 0.3518, 0.0223]], "relaxed_in": "r²SCAN", "starting_structure": "a calculated one from the Alexandria database"}, "ground_state": {"method": "r²SCAN", "program": "our DFT code", "energy_above_hull_meV_per_atom": 20, "magnetic_order": "none"}, "notes_on_the_results": {"notes": ["The remaining notes are on the crystal's structure and ground state.", "The crystal lies 20 meV per atom above another structure of this formula, one from the Materials Project in space group Cmcm."]}, "run_times": {"this_property": ["Our DFT code, r²SCAN single point with Bader charges (24 atoms, 147 k-points): 20 s on 16 vCPUs (AMD EPYC)."]}}